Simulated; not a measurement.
{"formula": "GaVO3", "space_group": "Cmcm", "property": "orbital make-up of the electronic states", "method": {"name": "r²SCAN+U (U = 1 eV on V), with Löwdin's projections of the states", "program": "our DFT code", "known_error": "In our tests on eleven compounds of Cr to Ni, VASP's U, which acts on other orbitals than our DFT code's, gave the d states 1 to 9 points more of the valence edge, in one made the lowest empty state another band's, and moved the d states' centre up by up to 0.4 eV and the anion's p down by up to 0.6 in the five where those were compared, while another choice of orbitals often changes a share by 10 to 60% of itself."}, "notes": ["Our DFT code projects the states on free atoms' orbitals, made orthogonal by Löwdin's method, and our own script averages over energy, so counts and shares are approximate.", "A shell's centre is the mean energy of the middle 80% of its filled states, over all its element's atoms, and its marks are the means around their 10% and 90% points. Its count includes its share of the bonds, so a formally empty shell has one too.", "What a shell has below the lowest energy that is counted, as in the 2s bands of N, O and F, is left out, so its count can be short.", "Energies are from the valence-band top, and states are counted down to −12 eV, or −17 for Ga 4s. A shell may have gaps between its marks, so its centre is a mean and needn't be a level. Weight in a distant band can pull a mark far out, and the centre too.", "The U lowers the filled states of the shell that it acts on and raises the empty ones, so these figures depend on its size.", "The shares of the highest filled and the lowest empty state are means over any states that are degenerate with them. Those within 0.3 eV can differ, since a flatter band nearby can outweigh that state.", "The rest of the states lies in shells that aren't named, such as most elements' outer s, or in no orbital, as between the atoms. Most metals' empty p shells aren't projected on, so their neighbours' counts and shares take in part of that weight.", "The remaining notes are on the crystal's structure and ground state.", "In our tests on oxides, the gap in r²SCAN with a U missed measured ones by 0.5 eV on average, and was about as often too wide as too narrow.", "r²SCAN+U can choose the wrong magnetic order, or give one to a crystal that really has none."], "caution": "The crystal's structure or ground state is in some doubt; see the notes after the results.", "structure": {"cell": {"a": 3.088, "b": 12.163, "c": 5.375}, "sites": [["Ga", "4c", 0, 0.0618, 0.25], ["V", "4c", 0, 0.3102, 0.25], ["O", "4c", 0, 0.4791, 0.25], ["O", "8f", 0, 0.169, 0.0056]], "relaxed_in": "r²SCAN+U (U = 1 eV on V)", "starting_structure": "a calculated one from the Alexandria database"}, "values": {"filled_shells": {"Ga 4s": {"electrons_per_atom": 0.5, "centre_eV": -7.21, "lower_mark_eV": -8.3, "upper_mark_eV": -4.4}, "Ga 4p": {"electrons_per_atom": 0.7, "centre_eV": -5.28, "lower_mark_eV": -7.0, "upper_mark_eV": -3.1}, "V 3d": {"electrons_per_atom": 3.1, "centre_eV": -2.01, "lower_mark_eV": -5.6, "upper_mark_eV": -0.2}, "O 2p": {"electrons_per_atom": 5.0, "centre_eV": -4.1, "lower_mark_eV": -6.7, "upper_mark_eV": -2.2}}, "shares_within_0.3_eV_of_the_valence_band_top_percent": {"V 3d": 78, "O 2p": 19, "Ga 4p": 1, "the rest": 2}, "shares_within_0.3_eV_of_the_conduction_band_bottom_percent": {"V 3d": 83, "O 2p": 10, "Ga 4p": 2, "Ga 4s": 1, "the rest": 4}, "shares_of_the_highest_filled_state_percent": {"V 3d": 73, "O 2p": 25, "the rest": 1}, "shares_of_the_lowest_empty_state_percent": {"V 3d": 68, "Ga 4s": 9, "O 2p": 6, "Ga 4p": 6, "the rest": 11}}, "ground_state": {"method": "r²SCAN+U", "program": "our DFT code", "energy_above_hull_meV_per_atom": 74, "magnetic_order": "antiferromagnetic"}, "notes_on_the_results": {"notes": ["The remaining notes are on the crystal's structure and ground state.", "The crystal lies 74 meV per atom above another structure of this formula, one from our own calculations in space group C2/c.", "The electrons with a U may settle in several states, and this is the lowest that a search found in this cell."]}, "run_times": {"this_property": ["Our DFT code, r²SCAN+U single point with density of states (20 atoms, 100 k-points, 1,089-point k-mesh for the density of states, spin-polarised): 2.1 min on 16 vCPUs (AMD EPYC)."]}}